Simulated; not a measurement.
{"formula": "CaAg2ZnF8", "space_group": "P-1", "property": "phonon spectrum", "method": {"name": "harmonic phonons by finite displacements in r²SCAN", "program": "The DFT code for the forces and phonopy 4.13 for the interpolation, with our own scripts for the force constants and sums", "known_error": "In our tests of r²SCAN on magnetic insulators, mostly with a U, the highest optical frequency at Γ, without any longitudinal shift, was typically 1% from the measured one and at worst 35% (17 crystals), and the entropy, which lacks the spins' part, up to 22% too low (4)."}, "notes": ["The force constants are from frozen waves at 8 distinct wavevectors, on a superlattice that is at least 9 Å across.", "The LO–TO splitting is from Born charges and ε∞ found by perturbation theory with PBEsol+U, on the crystal as relaxed in PBEsol+U, with a U of 5 eV on Ag, so the longitudinal modes and the highest frequency are less sure than the rest.", "The optical frequencies at Γ are without the shift of the longitudinal modes.", "On a superlattice under 10 Å across the displacements may be off by 5% or more, since it has few of the long waves on which they rest.", "The sums over the modes are given whether or not the crystal survives to each temperature, and leave out anharmonicity, thermal expansion and the spins' part.", "An instability between the calculated wavevectors could be missed, as could a weak one to a uniform strain.", "The Debye temperature is that of a Debye spectrum with the same mean frequency, and can lie far from the usual one, which rests on the sound waves.", "The dispersion's lines are in the reciprocal axes of the conventional cell, and run from Γ up to the wave that doubles the primitive cell. A point with * is interpolated, which is least sure for the lowest branches, and can make a real mode imaginary. At ζ = 0 the longitudinal modes have their shift for that direction. On a superlattice under 10 Å across, a low mode with * can be off by half or more, as one was in our test of HfVGe.", "Wavevectors q are in the reciprocal axes of the conventional cell.", "The remaining notes are on the crystal's structure and ground state.", "r²SCAN can choose the wrong magnetic order, or give one to a crystal that really has none."], "caution": "The crystal's structure or ground state is in some doubt; see the notes after the results.", "values": {"has_imaginary_modes": false, "highest_frequency_cm-1": 528, "optical_frequencies_at_gamma_cm-1": [34, 67, 96, 103, 105, 112, 141, 142, 144, 155, 157, 159, 164, 199, 202, 221, 226, 241, 250, 268, 290, 293, 303, 308, 325, 342, 367, 373, 378, 442, 454, 460, 486], "highest_longitudinal_frequency_at_gamma_cm-1": 528, "frequencies_at_zone_boundary_cm-1": {"q = (1/2, 1/2, 0)": [26, 53, 56, 60, 67, 73, 89, 109, 127, 130, 132, 133, 139, 155, 164, 169, 182, 225, 233, 241, 250, 254, 258, 266, 298, 313, 324, 325, 368, 372, 374, 432, 443, 449, 463, 471], "q = (0, 0, 1/2)": [26, 48, 53, 58, 63, 84, 100, 105, 108, 140, 145, 147, 169, 174, 177, 189, 190, 198, 200, 201, 248, 250, 255, 282, 293, 309, 332, 338, 361, 367, 373, 385, 455, 467, 477, 488], "q = (1/2, 1/2, 1/2)": [37, 38, 53, 77, 88, 99, 102, 112, 119, 121, 125, 139, 139, 149, 166, 182, 195, 208, 217, 228, 256, 257, 262, 283, 289, 301, 322, 328, 367, 373, 387, 402, 446, 450, 471, 474], "q = (1/2, 0, 0)": [47, 65, 66, 84, 85, 88, 97, 100, 117, 130, 136, 142, 148, 157, 162, 176, 194, 204, 205, 222, 250, 255, 270, 276, 277, 297, 311, 329, 331, 340, 413, 436, 438, 449, 472, 505], "q = (0, 1/2, 0)": [49, 65, 66, 78, 86, 87, 100, 110, 116, 133, 136, 141, 148, 158, 161, 170, 193, 206, 210, 227, 248, 256, 267, 275, 277, 298, 311, 326, 328, 340, 412, 432, 438, 449, 479, 506], "q = (1/2, 0, 1/2)": [60, 70, 78, 79, 85, 93, 96, 100, 134, 134, 145, 150, 157, 162, 166, 185, 193, 197, 198, 209, 227, 238, 259, 287, 293, 301, 307, 309, 333, 349, 422, 437, 441, 460, 464, 492], "q = (0, 1/2, 1/2)": [61, 72, 76, 81, 88, 95, 95, 98, 134, 136, 147, 152, 152, 156, 170, 188, 190, 198, 200, 208, 229, 244, 257, 289, 292, 298, 304, 306, 333, 347, 420, 438, 439, 462, 466, 492]}, "dispersion_cm-1": {"(ζ, 0, 0)": {"ζ = 0": [0, 0, 0, 34, 72, 96, 103, 106, 112, 142, 142, 152, 156, 157, 164, 165, 202, 204, 224, 226, 241, 250, 268, 291, 293, 308, 308, 326, 342, 367, 377, 410, 450, 460, 486, 498], "ζ = 1/4*": [33, 55, 56, 68, 77, 90, 92, 95, 108, 128, 145, 150, 152, 156, 165, 181, 191, 202, 217, 237, 241, 249, 264, 285, 291, 302, 308, 317, 337, 348, 408, 421, 444, 453, 479, 502], "ζ = 1/2": [47, 65, 66, 84, 85, 88, 97, 100, 117, 130, 136, 142, 148, 157, 162, 176, 194, 204, 205, 222, 250, 255, 270, 276, 277, 297, 311, 329, 331, 340, 413, 436, 438, 449, 472, 505]}, "(0, ζ, 0)": {"ζ = 0": [0, 0, 0, 34, 72, 96, 103, 105, 112, 141, 142, 149, 156, 157, 164, 169, 202, 204, 226, 226, 241, 250, 268, 290, 294, 306, 308, 326, 342, 367, 378, 406, 450, 460, 486, 502], "ζ = 1/4*": [33, 47, 59, 68, 79, 90, 93, 95, 112, 127, 144, 150, 152, 155, 166, 180, 194, 201, 221, 235, 245, 248, 264, 285, 291, 300, 308, 318, 335, 348, 408, 419, 442, 454, 483, 504], "ζ = 1/2": [49, 65, 66, 78, 86, 87, 100, 110, 116, 133, 136, 141, 148, 158, 161, 170, 193, 206, 210, 227, 248, 256, 267, 275, 277, 298, 311, 326, 328, 340, 412, 432, 438, 449, 479, 506]}, "(0, 0, ζ)": {"ζ = 0": [0, 0, 0, 34, 67, 96, 103, 105, 112, 141, 142, 144, 155, 157, 164, 166, 202, 210, 222, 226, 241, 250, 268, 290, 294, 308, 318, 342, 362, 367, 373, 390, 451, 460, 486, 487], "ζ = 1/4*": [19, 29, 37, 60, 69, 83, 85, 112, 122, 134, 143, 146, 160, 160, 170, 173, 201, 205, 211, 227, 238, 248, 262, 286, 293, 309, 324, 341, 361, 367, 373, 387, 452, 465, 480, 489], "ζ = 1/2": [26, 48, 53, 58, 63, 84, 100, 105, 108, 140, 145, 147, 169, 174, 177, 189, 190, 198, 200, 201, 248, 250, 255, 282, 293, 309, 332, 338, 361, 367, 373, 385, 455, 467, 477, 488]}}, "density_of_states": {"bin_width_cm-1": 40, "percent_of_modes": [1, 11, 13, 13, 10, 8, 9, 10, 6, 3, 4, 8, 3, 0]}, "mean_frequency_cm-1": 230, "mean_frequency_by_element_cm-1": {"Ag": 150, "Ca": 220, "Zn": 184, "F": 257}, "debye_temperature_of_the_mean_frequency_K": 441, "widest_gap_cm-1": 0, "zero_point_energy_meV_per_atom": 42.7, "vibrational_free_energy_meV_per_atom": {"50 K": 42, "100 K": 39, "200 K": 23, "298 K": -2, "600 K": -120, "1000 K": -334}, "vibrational_entropy_J_per_K_mol_atoms": {"50 K": 3.1, "100 K": 9.2, "200 K": 20.4, "298 K": 28.7, "600 K": 45.0, "1000 K": 57.5}, "isochoric_heat_capacity_J_per_K_mol_atoms": {"50 K": 5.7, "100 K": 12.4, "200 K": 19.4, "298 K": 22.0, "600 K": 24.1, "1000 K": 24.6}, "isochoric_specific_heat_at_298_K_J_per_g_K": 0.559, "mean_on_site_force_constant_N_per_m": {"Ag": 220, "Ca": 139, "Zn": 163, "F": 93}, "rms_displacement_along_one_axis_at_298_K_Å": {"Ag": 0.104, "Ca": 0.123, "Zn": 0.104, "F": 0.151}, "rms_displacement_along_one_axis_at_0_K_Å": {"Ag": 0.04, "Ca": 0.053, "Zn": 0.044, "F": 0.072}, "rms_displacement_by_axis_at_298_K_Å": {"Ag": {"a": 0.107, "b": 0.107, "c": 0.097}, "Ca": {"a": 0.137, "b": 0.129, "c": 0.096}, "Zn": {"a": 0.109, "b": 0.109, "c": 0.094}, "F": {"a": 0.163, "b": 0.162, "c": 0.121}}}, "structure": {"cell": {"a": 4.953, "b": 4.991, "c": 6.961, "alpha": 85.97, "beta": 86.69, "gamma": 87.41}, "sites": [["Ag", "2i", 0.4889, 0.4889, 0.2632], ["Ca", "1a", 0, 0, 0], ["Zn", "1b", 0, 0, 0.5], ["F", "2i", 0.1821, 0.8012, 0.732], ["F", "2i", 0.1847, 0.8038, 0.2732], ["F", "2i", 0.2843, 0.267, 0.4855], ["F", "2i", 0.3189, 0.2993, 0.9709]], "relaxed_in": "r²SCAN", "starting_structure": "a calculated one from the Alexandria database"}, "ground_state": {"method": "r²SCAN", "program": "dft", "energy_above_hull_meV_per_atom": 57, "magnetic_order": "antiferromagnetic"}, "notes_on_the_results": {"notes": ["The zone's boundary is listed only where a wave doubles the cell. The softest mode there has 58% of its kinetic energy on F and 31% on Ca.", "The spectrum has no gap wider than 6 cm⁻¹.", "The forces are those of its calculated antiferromagnetic order at 0 K.", "The remaining notes are on the crystal's structure and ground state.", "Without a U, the gap in r²SCAN of a compound with moments on an open d shell can be several times too narrow."]}, "run_times": {"this_property": ["r²SCAN single point, 180 runs (spin-polarised): from 13 s (24 atoms, 96 k-points) to 2.1 min (48 atoms, 48 k-points) on 16 vCPUs, summing to 2.2 h.", "PBEsol+U single point, 4 runs (24 atoms, spin-polarised): from 17 s to 27 s (both of those: 30 k-points) on 4 vCPUs, summing to 85 s.", "PBEsol+U single point (24 atoms, 120 k-points, spin-polarised): 20 s on 16 vCPUs (AMD EPYC).", "PBEsol+U search for the lowest filling of the orbitals, 2 runs (24 atoms, 12 k-points, spin-polarised, light settings): 20 to 22 s each on 4 vCPUs (Intel Xeon).", "PBEsol+U relaxation (24 atoms, 30 k-points, spin-polarised, 6 steps): 11 s on 16 vCPUs (AMD EPYC).", "PBEsol+U single point with band energies, 3 runs (24 atoms, 120 k-points, spin-polarised): from 21 s (bands at 46 k-points) to 46 s (bands at 116 k-points) on 16 vCPUs (AMD EPYC), summing to 93 s.", "PBEsol+U DFPT permittivity and Born charges with their ground state (24 atoms, 80 k-points, further k-points of its own for the field's response, spin-polarised): 3.3 min on 16 vCPUs (Intel Xeon).", "phonopy, phonon spectrum and thermal properties from given force constants (12 atoms): 6 s on 4 vCPUs (AMD EPYC).", "phonopy, phonon density of states from given force constants (12 atoms): 4 s on 4 vCPUs (AMD EPYC).", "phonopy, phonon dispersion from given force constants (12 atoms): 2 s on 4 vCPUs (AMD EPYC).", "Together these used 38 vCPU-hours."]}}